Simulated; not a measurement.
{"series": "Responses to fields and strains: HfO2 with 2 X on cation sites and 1 anion vacancy, in a cell of 32 formula units, with the dopants filling adjacent cation planes in turn, normal to the polar phase's c axis, stress-free", "what_changes": "the element X", "about": "These values are gathered from the members' own records, and the series may have further members that aren't given here. A pair of members is compared in the methods that have both. The methods disagree on it if two put it in opposite orders, each by more than any stated margin, and it's otherwise too close to tell if one is within that margin. Signs are counted likewise. A percentage is null where the mean size is within the margin. Agreement between methods doesn't show that they're right.", "quantities": [{"quantity": "the polar phase's mean static permittivity", "methods_and_checks": ["DFT, for one domain at 0 K, from structures that the learned potential PET-MAD proposed. Each functional has its own relaxations. Against measurements, the static permittivity of stress-free cells in r²SCAN+rVV10 had errors of −31 to +145% (8 values) in HfO2 and its alloys and −11 to +27% (6 values) in ZrO2 and its alloys."], "members": [{"member": "Al", "r²SCAN+rVV10": 21.2, "r²SCAN": 22.3, "PBEsol": 22.4, "LDA": 21.1, "HSE06": 21.3}, {"member": "Y", "r²SCAN+rVV10": 21.2, "r²SCAN": 21.9, "PBEsol": 22.5, "LDA": 21.4, "HSE06": 21.1}, {"member": "La", "r²SCAN+rVV10": 22.0, "r²SCAN": 22.8, "PBEsol": 23.3, "LDA": 22.0, "HSE06": 21.9}], "agreement": {"margin": 0.2, "all methods": {"on_each_member's_sign": {"agree": 3, "disagree": 0}, "on_each_pair's_order": {"agree": 2, "disagree": 1}}, "r²SCAN against r²SCAN+rVV10": {"on_each_member's_sign": {"agree": 3, "disagree": 0}, "on_each_pair's_order": {"agree": 2, "disagree": 0, "too_close_to_tell": 1}, "mean_difference": 0.867, "mean_absolute_difference_as_percent_of_the_mean_size": 4.0, "mean_absolute_difference_in_changes_between_members_as_percent_of_their_mean_size": 50.0}, "PBEsol against r²SCAN+rVV10": {"on_each_member's_sign": {"agree": 3, "disagree": 0}, "on_each_pair's_order": {"agree": 2, "disagree": 0, "too_close_to_tell": 1}, "mean_difference": 1.27, "mean_absolute_difference_as_percent_of_the_mean_size": 5.9, "mean_absolute_difference_in_changes_between_members_as_percent_of_their_mean_size": 12.5}, "LDA against r²SCAN+rVV10": {"on_each_member's_sign": {"agree": 3, "disagree": 0}, "on_each_pair's_order": {"agree": 2, "disagree": 0, "too_close_to_tell": 1}, "mean_difference": 0.0333, "mean_absolute_difference_as_percent_of_the_mean_size": 0.5, "mean_absolute_difference_in_changes_between_members_as_percent_of_their_mean_size": 37.5}, "HSE06 against r²SCAN+rVV10": {"on_each_member's_sign": {"agree": 3, "disagree": 0}, "on_each_pair's_order": {"agree": 2, "disagree": 0, "too_close_to_tell": 1}, "mean_difference": -0.0333, "mean_absolute_difference_as_percent_of_the_mean_size": 0.5, "mean_absolute_difference_in_changes_between_members_as_percent_of_their_mean_size": 25.0}}}, {"quantity": "the polar phase's e33, in C/m²", "methods_and_checks": ["DFT, for one domain at 0 K, from structures that the learned potential PET-MAD proposed. Each functional has its own relaxations. Signs are for an axis along the polarisation, as counted from the fluorite structure. This quantity wasn't checked against measurements in HfO2 or ZrO2."], "members": [{"member": "Al", "r²SCAN+rVV10": -1.42, "r²SCAN": -1.56, "PBEsol": -1.31, "LDA": -1.36, "HSE06": -1.5}, {"member": "Y", "r²SCAN+rVV10": -1.39, "r²SCAN": -1.24, "PBEsol": -1.29, "LDA": -1.45, "HSE06": -1.2}, {"member": "La", "r²SCAN+rVV10": -1.53, "r²SCAN": -1.41, "PBEsol": -1.45, "LDA": -1.59, "HSE06": -1.44}], "agreement": {"margin": 0.015, "all methods": {"on_each_member's_sign": {"agree": 3, "disagree": 0}, "on_each_pair's_order": {"agree": 1, "disagree": 2}}, "r²SCAN against r²SCAN+rVV10": {"on_each_member's_sign": {"agree": 3, "disagree": 0}, "on_each_pair's_order": {"agree": 2, "disagree": 1}, "mean_difference": 0.0433, "mean_absolute_difference_as_percent_of_the_mean_size": 9.4, "mean_absolute_difference_in_changes_between_members_as_percent_of_their_mean_size": 207.1}, "PBEsol against r²SCAN+rVV10": {"on_each_member's_sign": {"agree": 3, "disagree": 0}, "on_each_pair's_order": {"agree": 3, "disagree": 0}, "mean_difference": 0.0967, "mean_absolute_difference_as_percent_of_the_mean_size": 6.7, "mean_absolute_difference_in_changes_between_members_as_percent_of_their_mean_size": 21.4}, "LDA against r²SCAN+rVV10": {"on_each_member's_sign": {"agree": 3, "disagree": 0}, "on_each_pair's_order": {"agree": 2, "disagree": 1}, "mean_difference": -0.02, "mean_absolute_difference_as_percent_of_the_mean_size": 4.1, "mean_absolute_difference_in_changes_between_members_as_percent_of_their_mean_size": 85.7}, "HSE06 against r²SCAN+rVV10": {"on_each_member's_sign": {"agree": 3, "disagree": 0}, "on_each_pair's_order": {"agree": 2, "disagree": 1}, "mean_difference": 0.0667, "mean_absolute_difference_as_percent_of_the_mean_size": 8.3, "mean_absolute_difference_in_changes_between_members_as_percent_of_their_mean_size": 192.9}}}, {"quantity": "the polar phase's d33 with its plane clamped, in pm/V", "methods_and_checks": ["DFT, for one domain at 0 K, from structures that the learned potential PET-MAD proposed. Each functional has its own relaxations. Signs are for an axis along the polarisation, as counted from the fluorite structure. This quantity wasn't checked against measurements in HfO2 or ZrO2."], "members": [{"member": "Al", "r²SCAN+rVV10": -3.54, "r²SCAN": -4.15, "PBEsol": -3.39, "LDA": -3.37, "HSE06": -3.85}, {"member": "Y", "r²SCAN+rVV10": -3.55, "r²SCAN": -3.14, "PBEsol": -3.44, "LDA": -3.72, "HSE06": -2.99}, {"member": "La", "r²SCAN+rVV10": -4.15, "r²SCAN": -3.81, "PBEsol": -4.1, "LDA": -4.35, "HSE06": -3.84}], "agreement": {"margin": 0.05, "all methods": {"on_each_member's_sign": {"agree": 3, "disagree": 0}, "on_each_pair's_order": {"agree": 1, "disagree": 2}}, "r²SCAN against r²SCAN+rVV10": {"on_each_member's_sign": {"agree": 3, "disagree": 0}, "on_each_pair's_order": {"agree": 1, "disagree": 1, "too_close_to_tell": 1}, "mean_difference": 0.0467, "mean_absolute_difference_as_percent_of_the_mean_size": 12.1, "mean_absolute_difference_in_changes_between_members_as_percent_of_their_mean_size": 167.2}, "PBEsol against r²SCAN+rVV10": {"on_each_member's_sign": {"agree": 3, "disagree": 0}, "on_each_pair's_order": {"agree": 2, "disagree": 0, "too_close_to_tell": 1}, "mean_difference": 0.103, "mean_absolute_difference_as_percent_of_the_mean_size": 2.8, "mean_absolute_difference_in_changes_between_members_as_percent_of_their_mean_size": 16.4}, "LDA against r²SCAN+rVV10": {"on_each_member's_sign": {"agree": 3, "disagree": 0}, "on_each_pair's_order": {"agree": 2, "disagree": 0, "too_close_to_tell": 1}, "mean_difference": -0.0667, "mean_absolute_difference_as_percent_of_the_mean_size": 4.8, "mean_absolute_difference_in_changes_between_members_as_percent_of_their_mean_size": 60.7}, "HSE06 against r²SCAN+rVV10": {"on_each_member's_sign": {"agree": 3, "disagree": 0}, "on_each_pair's_order": {"agree": 1, "disagree": 0, "too_close_to_tell": 2}, "mean_difference": 0.187, "mean_absolute_difference_as_percent_of_the_mean_size": 10.5, "mean_absolute_difference_in_changes_between_members_as_percent_of_their_mean_size": 142.6}}}, {"quantity": "the tetragonal phase's mean static permittivity", "methods_and_checks": ["DFT, for one domain at 0 K, from structures that the learned potential PET-MAD proposed. Each functional has its own relaxations. Against measurements, the static permittivity of stress-free cells in r²SCAN+rVV10 had errors of −31 to +145% (8 values) in HfO2 and its alloys and −11 to +27% (6 values) in ZrO2 and its alloys."], "members": [{"member": "Al", "note": "In every method the tetragonal cell has distorted with the cell's own period, and only 42% of the Hf and Zr that could have eight bonds keep them. That can halve its permittivity.", "r²SCAN+rVV10": 26.5, "r²SCAN": 27.7, "PBEsol": 28.2, "LDA": 26.7, "HSE06": 26.9}, {"member": "Y", "note": "In r²SCAN and HSE06 the tetragonal cell has distorted with the cell's own period, and only 57 to 65% of the Hf and Zr that could have eight bonds keep them. That can halve its permittivity. The other methods are in a less distorted form. In r²SCAN+rVV10 the tetragonal cell would deform if it were wholly free, so its permittivity is only that of a held cell. The other methods weren't tested for that.", "PBEsol": 64.0, "LDA": 40.4, "HSE06": 45.0}, {"member": "La", "note": "In every method the tetragonal cell has distorted with the cell's own period, and only 27 to 30% of the Hf and Zr that could have eight bonds keep them. That can halve its permittivity. The tetragonal phase's ions don't respond linearly to fields of ±1 MV/cm in r²SCAN+rVV10, so its linear values may hold only for much smaller ones.", "r²SCAN+rVV10": 29.2, "r²SCAN": 44.7, "PBEsol": 35.6, "LDA": 41.5, "HSE06": 30.6}]}, {"quantity": "the monoclinic phase's mean static permittivity", "methods_and_checks": ["DFT, for one domain at 0 K, from structures that the learned potential PET-MAD proposed. Each functional has its own relaxations. Against measurements, the static permittivity of stress-free cells in r²SCAN+rVV10 had errors of −31 to +145% (8 values) in HfO2 and its alloys and −11 to +27% (6 values) in ZrO2 and its alloys."], "members": [{"member": "Al", "r²SCAN+rVV10": 17.6, "r²SCAN": 17.6, "PBEsol": 18.6, "LDA": 18.2, "HSE06": 16.9}, {"member": "Y", "r²SCAN+rVV10": 17.0, "r²SCAN": 17.4, "PBEsol": 18.0, "LDA": 17.2, "HSE06": 16.8}, {"member": "La", "r²SCAN+rVV10": 17.8, "r²SCAN": 18.3, "PBEsol": 18.8, "LDA": 17.9, "HSE06": 17.8}], "agreement": {"margin": 0.2, "all methods": {"on_each_member's_sign": {"agree": 3, "disagree": 0}, "on_each_pair's_order": {"agree": 1, "disagree": 1, "too_close_to_tell": 1}}, "r²SCAN against r²SCAN+rVV10": {"on_each_member's_sign": {"agree": 3, "disagree": 0}, "on_each_pair's_order": {"agree": 1, "disagree": 0, "too_close_to_tell": 2}, "mean_difference": 0.3, "mean_absolute_difference_as_percent_of_the_mean_size": 1.7, "mean_absolute_difference_in_changes_between_members_as_percent_of_their_mean_size": 62.5}, "PBEsol against r²SCAN+rVV10": {"on_each_member's_sign": {"agree": 3, "disagree": 0}, "on_each_pair's_order": {"agree": 2, "disagree": 0, "too_close_to_tell": 1}, "mean_difference": 1.0, "mean_absolute_difference_as_percent_of_the_mean_size": 5.7, "mean_absolute_difference_in_changes_between_members_as_percent_of_their_mean_size": 0.0}, "LDA against r²SCAN+rVV10": {"on_each_member's_sign": {"agree": 3, "disagree": 0}, "on_each_pair's_order": {"agree": 2, "disagree": 0, "too_close_to_tell": 1}, "mean_difference": 0.3, "mean_absolute_difference_as_percent_of_the_mean_size": 1.7, "mean_absolute_difference_in_changes_between_members_as_percent_of_their_mean_size": 62.5}, "HSE06 against r²SCAN+rVV10": {"on_each_member's_sign": {"agree": 3, "disagree": 0}, "on_each_pair's_order": {"agree": 1, "disagree": 0, "too_close_to_tell": 2}, "mean_difference": -0.3, "mean_absolute_difference_as_percent_of_the_mean_size": 1.7, "mean_absolute_difference_in_changes_between_members_as_percent_of_their_mean_size": 87.5}}}]}